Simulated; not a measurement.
{"material": "amorphous In₉₄Hf₆ oxide", "family": "amorphous oxide semiconductors", "design": {"base": "In", "second": "Hf", "second_percent": 6, "third": null, "third_percent": 0, "fourth": null, "fourth_percent": 0}, "nominal_atomic_percent": {"Hf": 2.37, "In": 37.15, "O": 60.47}, "method": "One cell of this glass, which learned potentials quenched from the melt and DFT then relaxed. One cell's values scatter about the glass's. Springs kept the hot anions from pairing. So fast a quench leaves more disorder than a real glass has, and the composition may really crystallise or unmix. VASP then calculated the cells in r²SCAN+rVV10 at one k-point, without spin. A cell counts as relaxed if no force is over 0.15 eV/Å. A learned potential proposes how the ions follow a strain or a field, and directions in which it slides are pinned. That can leave one cell's modulus a fifth too high. The moduli are Voigt's averages, an upper bound. Neighbours are counted within 1.32 times the cation's usual distance to its three nearest anions, and their means are over the cations. The mean bond length averages each kind of bond's median. The formation energy is from the elements' crystals and molecules, whose runs had their own cutoff and k-meshes, with no correction. The electrons' responses are plain r²SCAN's. The spectrum is of independent electrons on a finer mesh, with the empty bands raised by HSE06's shift. Tauc's line is fitted where α is 30,000 to 200,000 per cm, and no gap is given where it ends well below the cells' lowest transitions. The index is at 633 nm, from ε∞ in a finite field, with that spectrum's dispersion.", "check_against_measurements": {"summary": "Against measurements on dense films and bulk glasses of oxides and oxynitrides, this method's mean error, and its root-mean-square error in a change, were: density 1% low and 5% (45 cases); Young's modulus 18% low and 21% (29 cases); index 1% high and 3% (34 cases); dielectric constant κ 3% low and 37% (76 cases); Tauc gap 13% low and 23% (31 cases, and 1 with no value). Over amorphous materials of all sorts, they were 1% high and 2% for 50 bond lengths, and 1% high and 13% for 53 coordination numbers. No formation energy or thermal conductivity was compared.", "properties": {"density": {"bar": "met", "least_change_taken_as_resolved": "12%"}, "Young's modulus": {"bar": "missed, with an error in a change of 21% (23% among films), against a bar of 11% and 64% for predicting no change", "least_change_taken_as_resolved": "26%"}, "refractive index": {"bar": "missed, with an error in a change of 4.1% among films, against a bar of 3.5% and 19% for predicting no change", "least_change_taken_as_resolved": "7%"}, "dielectric constant κ": {"bar": "missed, with an error in a change of 37% (45% among films), against a bar of 15% and 90% for predicting no change", "least_change_taken_as_resolved": "57%"}, "mean bond length": {"bar": "missed, with an error in a change of 2.7% among films, against a bar of 2% and 22% for predicting no change", "least_change_taken_as_resolved": "4%"}, "mean coordination number": {"bar": "missed, with an error in a change of 13% (15% among films), against a bar of 10% and 69% for predicting no change", "least_change_taken_as_resolved": "17%"}}}, "atoms_in_the_cell": {"Hf": 2, "In": 38, "O": 61}, "density_g_per_cm3": 6.85, "youngs_modulus_gpa": 89.951, "mean_coordination": 5.475, "mean_bond_length_angstrom": 2.146, "formation_energy_ev_per_atom": -1.871, "bulk_modulus_gpa": 99.732, "shear_modulus_gpa": 33.323, "failures": [], "structure_from_the_learned_potential": {"cubic_cell_side_angstrom": 11.149, "positions_angstrom": {"Hf": [[10.892, 8.969, 5.08], [2.816, 2.883, 6.81]], "In": [[2.622, 1.134, 1.129], [2.381, 8.675, 1.787], [7.976, 8.905, 1.929], [10.308, 3.095, 1.889], [1.522, 0.357, 8.391], [2.375, 3.853, 3.478], [7.7, 3.214, 3.717], [7.745, 8.051, 5.483], [2.191, 0.034, 4.479], [4.79, 1.882, 4.371], [10.757, 2.125, 4.954], [6.654, 1.817, 7.135], [7.518, 3.255, 9.915], [5.291, 9.415, 3.818], [11.11, 6.615, 2.311], [10.985, 5.435, 5.698], [4.774, 4.172, 1.13], [10.578, 8.701, 10.388], [8.115, 4.772, 6.448], [4.717, 10.488, 6.892], [3.796, 10.197, 10.132], [10.325, 5.071, 9.984], [4.695, 6.125, 7.586], [9.835, 0.91, 10.726], [2.768, 3.913, 9.878], [7.945, 7.159, 8.962], [10.877, 10.79, 2.318], [8.149, 0.032, 4.262], [2.231, 6.983, 10.169], [7.199, 10.319, 9.884], [1.736, 8.529, 7.46], [8.201, 5.56, 1.167], [2.49, 7.243, 4.655], [5.35, 7.151, 11.108], [9.423, 10.783, 7.535], [6.164, 1.164, 1.225], [10.737, 2.824, 7.968], [5.432, 6.072, 3.762]], "O": [[9.183, 1.642, 3.424], [2.978, 1.728, 3.203], [6.872, 1.606, 5.062], [7.061, 3.663, 7.886], [3.872, 5.59, 10.828], [3.887, 5.064, 2.783], [9.445, 4.083, 4.924], [3.026, 10.154, 8.001], [5.838, 2.876, 11.001], [6.76, 4.759, 4.736], [8.852, 9.878, 5.741], [1.226, 8.8, 9.481], [1.192, 5.219, 9.704], [6.757, 7.836, 3.586], [1.917, 1.101, 6.337], [1.845, 10.607, 2.222], [9.68, 1.629, 6.61], [2.188, 0.292, 10.396], [3.851, 8.044, 3.134], [8.067, 5.269, 10.259], [6.145, 5.889, 1.516], [9.374, 9.678, 3.281], [0.896, 7.165, 6.091], [2.935, 3.131, 0.648], [8.74, 9.254, 8.981], [7.749, 0.679, 8.387], [0.095, 11.128, 4.393], [5.804, 2.625, 2.68], [0.549, 2.959, 3.351], [4.332, 6.58, 5.537], [0.003, 1.387, 1.089], [9.184, 7.233, 1.723], [7.776, 0.814, 11.111], [6.902, 8.665, 0.15], [5.438, 10.239, 8.909], [1.187, 5.655, 3.832], [9.908, 7.007, 9.545], [6.734, 10.63, 2.73], [3.658, 3.49, 5.132], [10.528, 4.986, 1.038], [4.28, 11.005, 4.721], [4.492, 0.079, 0.775], [0.931, 3.619, 6.187], [8.283, 3.589, 1.737], [3.796, 4.222, 8.035], [10.702, 0.608, 8.916], [2.095, 9.239, 5.356], [4.615, 1.521, 6.898], [7.413, 6.652, 6.973], [9.65, 2.964, 9.934], [3.127, 7.229, 8.287], [0.74, 8.312, 3.319], [6.089, 9.391, 5.798], [3.642, 8.399, 0.071], [1.638, 2.536, 8.623], [9.95, 4.779, 7.652], [5.902, 6.948, 9.127], [0.976, 7.55, 0.7], [9.846, 10.087, 0.548], [9.682, 7.284, 5.097], [0.036, 9.739, 6.967]]}}, "structure_relaxed_by_dft": {"cubic_cell_side_angstrom": 11.135, "positions_angstrom": {"Hf": [[10.886, 8.964, 5.066], [2.83, 2.881, 6.798]], "In": [[2.581, 1.135, 1.124], [2.376, 8.672, 1.79], [7.983, 8.921, 1.924], [10.291, 3.097, 1.868], [1.516, 0.348, 8.365], [2.367, 3.843, 3.452], [7.697, 3.205, 3.71], [7.744, 8.025, 5.464], [2.199, 0.029, 4.466], [4.789, 1.888, 4.36], [10.761, 2.116, 4.949], [6.628, 1.811, 7.15], [7.506, 3.257, 9.913], [5.294, 9.4, 3.809], [11.089, 6.608, 2.32], [10.975, 5.421, 5.687], [4.775, 4.161, 1.133], [10.58, 8.663, 10.419], [8.096, 4.752, 6.434], [4.7, 10.466, 6.872], [3.779, 10.182, 10.114], [10.312, 5.064, 9.967], [4.711, 6.115, 7.58], [9.818, 0.906, 10.705], [2.772, 3.891, 9.87], [7.947, 7.162, 8.945], [10.84, 10.818, 2.326], [8.142, 0.031, 4.281], [2.242, 6.968, 10.168], [7.179, 10.316, 9.882], [1.73, 8.501, 7.463], [8.188, 5.569, 1.171], [2.492, 7.227, 4.65], [5.35, 7.144, 11.101], [9.405, 10.764, 7.54], [6.137, 1.156, 1.227], [10.716, 2.807, 7.958], [5.421, 6.067, 3.751]], "O": [[9.184, 1.617, 3.398], [2.974, 1.718, 3.198], [6.866, 1.612, 5.072], [7.04, 3.664, 7.883], [3.885, 5.576, 10.807], [3.87, 5.069, 2.77], [9.431, 4.071, 4.9], [3.02, 10.127, 7.985], [5.812, 2.859, 10.97], [6.732, 4.739, 4.733], [8.848, 9.85, 5.747], [1.233, 8.795, 9.483], [1.197, 5.204, 9.718], [6.763, 7.823, 3.566], [1.9, 1.106, 6.318], [1.821, 10.595, 2.218], [9.645, 1.623, 6.588], [2.178, 0.306, 10.371], [3.857, 8.03, 3.126], [8.05, 5.273, 10.247], [6.137, 5.88, 1.525], [9.377, 9.659, 3.3], [0.883, 7.161, 6.082], [2.919, 3.133, 0.667], [8.728, 9.25, 8.992], [7.755, 0.707, 8.411], [0.096, 11.104, 4.403], [5.803, 2.633, 2.673], [0.542, 2.948, 3.33], [4.332, 6.568, 5.534], [0.019, 1.395, 1.068], [9.193, 7.257, 1.667], [7.769, 0.801, 11.133], [6.878, 8.669, 0.164], [5.427, 10.279, 8.891], [1.182, 5.639, 3.825], [9.918, 6.999, 9.506], [6.729, 10.629, 2.736], [3.661, 3.5, 5.115], [10.511, 4.989, 1.037], [4.291, 10.99, 4.713], [4.463, 0.071, 0.784], [0.929, 3.611, 6.16], [8.263, 3.587, 1.726], [3.801, 4.217, 8.025], [10.687, 0.617, 8.896], [2.101, 9.226, 5.35], [4.589, 1.517, 6.905], [7.414, 6.638, 6.963], [9.64, 2.961, 9.932], [3.126, 7.199, 8.275], [0.758, 8.291, 3.326], [6.095, 9.375, 5.794], [3.639, 8.39, 0.082], [1.642, 2.54, 8.599], [9.928, 4.762, 7.639], [5.901, 6.965, 9.116], [0.966, 7.542, 0.704], [9.831, 10.08, 0.56], [9.677, 7.258, 5.044], [0.038, 9.728, 6.963]]}}, "run_times": ["melt and quench on the learned potential PET-MAD-S 1.6 (with VASP's single points, to correct its pressure), 6 runs (99 to 101 atoms): 3,010 to 6,074 s each on 16 vCPUs (AMD EPYC, Intel Xeon).", "r²SCAN+rVV10 relaxation in VASP, 6 runs (99 to 101 atoms): 444 to 3,826 s each on 16 vCPUs (AMD EPYC, Intel Xeon).", "r²SCAN response to a field in VASP, 4 runs (99 to 101 atoms): 1,254 to 2,890 s each on 16 vCPUs (AMD EPYC).", "r²SCAN+rVV10 force constants in VASP, 4 runs (99 to 101 atoms): 763 to 2,194 s each on 16 vCPUs (AMD EPYC, Intel Xeon).", "r²SCAN+rVV10 elastic constants in VASP, 6 runs (99 to 101 atoms): 1,370 to 2,708 s each on 16 vCPUs (AMD EPYC, Intel Xeon).", "HSE06 levels in VASP, 4 runs (99 to 101 atoms): 183 to 427 s each on 16 vCPUs (AMD EPYC, Intel Xeon).", "r²SCAN optical spectrum in VASP, 4 runs (99 to 101 atoms): 1,196 to 2,983 s each on 16 vCPUs (AMD EPYC, Intel Xeon)."]}